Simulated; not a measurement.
{"formula": "Cu2GeO4", "space_group": "I4_1/amd", "property": "Bader charges", "method": {"name": "r²SCAN, with Bader's analysis of the density", "program": "our DFT code", "known_error": "In our tests on over 100 crystals, our DFT code's and VASP's mean charges of an element differed by 0.01 e in the median, and by about 0.3 e at most, in perchlorates, where our DFT code's match a calculation with all the electrons."}, "notes": ["A Bader charge is not an oxidation state: in a salt it's usually smaller, and in an alloy it also counts how the atoms share the space.", "Our own script averages the atoms' charges, and gives any maximum of the density on a bond between two like atoms of a non-metal or metalloid to those atoms.", "The remaining notes are on the crystal's structure and ground state.", "r²SCAN can choose the wrong magnetic order, or give one to a crystal that really has none."], "caution": "The crystal's structure or ground state is in some doubt; see the notes after the results.", "values": {"mean_charges_e": {"Cu": 1.22, "Ge": 2.45, "O": -1.22}, "mean_basin_volumes_Å3": {"Cu": 9.4, "Ge": 7.9, "O": 12.2}}, "structure": {"origin_choice": 2, "cell": {"a": 5.556, "c": 9.809}, "sites": [["Cu", "8c", 0, 0, 0], ["Ge", "4b", 0, 0.25, 0.375], ["O", "16h", 0, 0.0094, 0.73]], "relaxed_in": "r²SCAN", "starting_structure": "a calculated one from the Materials Project"}, "ground_state": {"method": "r²SCAN", "program": "our DFT code", "energy_above_hull_meV_per_atom": 42, "magnetic_order": "antiferromagnetic"}, "notes_on_the_results": {"notes": ["The remaining notes are on the crystal's structure and ground state.", "Without a U, the gap in r²SCAN of a compound with moments on an open d shell can be several times too narrow."]}, "run_times": {"this_property": ["Our DFT code, r²SCAN single point with Bader charges (28 atoms, 128 k-points, spin-polarised): 58 s on 16 vCPUs (AMD EPYC)."]}}